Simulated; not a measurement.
{"material": "amorphous SiO₂/largely crystalline HfO₂ with an oxide layer of 75% Al and 25% Ce", "family": "dipole layers between amorphous silica and largely crystalline hafnia", "design": {"dopant": "Al", "codopant": "Ce", "share": 25}, "added_cations_1e14_per_cm2": {"Al": 5.44, "Ce": 1.81}, "method": "Learned potentials made this structure. NEP89 quenched the two films, and PET-MAD relaxed them, and then, with every mass set to 25 u, melted the middle of the stack at 5000 K, held it at 3200 K for 4.5 ps, cooled it to 1400 K in 9 ps and then to 100 K, and relaxed it. r²SCAN at 500 eV (PAW, Γ point, dipole correction) then relaxed it for up to 12 steps, towards 0.12 eV/Å. Atoms tagged 0 stayed where the potentials put them, and those tagged 2 moved as one body. The undoped stacks' and crystalline oxides' values were calculated beforehand in the DFT code, with the same PAW files. A threshold shift is the vacuum step of a blank, which is the same stack with a layer of HfO₂, less this stack's.", "check_against_measurements": "This method missed its check: for six elements, differences between mean shifts were 0.32 V off, where 0.25 was allowed and predicting no change gives 0.44. That supports a large change's direction, and not its size. The other quantities are unchecked. Measured with Al alone, in other stacks: +40 mV for each 10¹⁴/cm² (Suarez-Segovia et al., IEEE Electron Device Letters), and +0.12 V for 0.56 nm of its oxide (Zheng et al., IEEE Transactions on Electron Devices, 2022). No measured shift was compared for Ce.", "limits": "There is no silicon channel, gate metal or fixed charge, and the layer was put at the interface by hand. The potentials have no explicit long-range electrostatics. PET-MAD's energies favour large dipoles more than r²SCAN's do, so it probably exaggerates differences between layers. The slab's free faces can set its gap. The melt's height is fixed by an assumed volume for each oxide, which the added thickness mostly repeats.", "note": "This is one small glass. Its step scatters from glass to glass by 0.6 to 1.2 V, depending on the layer, so only the mean of many is a prediction. A state's shares are as the DFT code divides it among the atoms, and another division would give other shares.", "zero_of_the_shifts": "The blank only adds HfO₂ to HfO₂, which should shift nothing, yet its vacuum step lies 0.26 ± 0.05 V from that of the stack with no layer, for an unknown cause. So the zero of these shifts is unsure by about that much, and those from the blank were mostly more negative than the measured ones. This layer's mean shift is negative from the blank and positive from the stack with no layer, so the calculation doesn't show which way it moves a threshold.", "threshold_shift_of_all_cells_V": {"mean": -0.021, "standard_error": 0.073, "cells": 122, "mean_from_the_stack_with_no_layer": 0.248}, "left_out_of_the_mean_because": "the gap was under 0.2 eV", "r2SCAN": {"vacuum_step_hafnia_less_silica_eV": -3.061, "slab_gap_eV": 0.042, "highest_filled_state_shares": {"Si": 0.06, "O": 0.94, "Hf": 0.0, "Ce": 0.0, "Al": 0.0}, "lowest_empty_state_shares": {"Si": 0.0, "O": 0.04, "Hf": 0.0, "Ce": 0.96, "Al": 0.0}, "threshold_shift_V": 1.144, "largest_force_left_eV_per_angstrom": 0.107, "dopants": {"Al": {"effective_coordination_number": 4.48, "oxygen_bond_angstrom": 1.808, "share_of_its_oxygens_on_Si": 0.55, "share_of_its_oxygens_on_Hf": 0.41}, "Ce": {"effective_coordination_number": 4.96, "oxygen_bond_angstrom": 2.232, "share_of_its_oxygens_on_Si": 0.33, "share_of_its_oxygens_on_Hf": 0.5}}, "Si_O_Si_bridges": 40, "oxygens_on_one_Si": 16, "O_O_bonds": 0}, "structure_from_the_learned_potentials": {"cell_angstrom": [10.5, 10.5, 28.0], "elements": "Si Si O O Si O Si O O O O O Si O O O Si O O O O Si O O Si O O O O O Si O O O O O O Si O O Si O O O Si O O O O O O Si O Si O O O Si O Si Si O Si Si Si Si Si O Si O Si O O O O Hf O Hf O O Hf O O Hf Hf Hf O Hf Hf O Hf O O O O O O O O Hf Hf O O O Hf Hf O Hf O O O O O Hf O O Hf Hf O O O Hf O O O O O Hf O O O Hf Hf O O O O Hf Hf Hf O O O O O Ce Al Al O Al O Al O Ce Al O Al O O O O O O O O", "tags": "111011001010100101001111001110011000111011100111001000000111101000000110222122221111121121111222212122212212221121122211112111211122212211212121111111111111111111111", "positions_angstrom": [[8.322, 6.147, 12.636], [2.514, 7.546, 14.015], [9.546, 7.696, 9.695], [8.092, 8.083, 7.494], [0.007, 1.759, 8.211], [8.237, 7.82, 12.761], [3.524, 4.917, 7.519], [3.116, 3.634, 6.574], [1.455, 9.016, 9.382], [4.098, 6.416, 5.027], [4.417, 3.344, 11.376], [0.769, 2.7, 5.598], [0.366, 8.342, 10.408], [2.774, 8.664, 5.997], [2.64, 6.227, 7.16], [7.712, 1.469, 9.417], [5.498, 5.743, 5.659], [7.522, 5.923, 11.238], [1.29, 6.825, 5.071], [4.812, 10.078, 5.591], [3.878, 8.852, 10.349], [4.866, 3.593, 9.813], [1.522, 6.307, 13.933], [2.684, 0.736, 10.22], [6.309, 0.128, 5.785], [5.06, 5.32, 7.166], [5.724, 8.263, 12.114], [3.434, 7.463, 12.682], [3.572, 4.325, 9.074], [6.863, 2.955, 7.228], [2.055, 2.389, 6.554], [5.23, 2.179, 9.08], [9.496, 0.505, 19.34], [10.346, 6.828, 7.412], [1.585, 2.335, 8.112], [8.13, 5.674, 8.506], [1.077, 7.201, 11.255], [10.08, 0.21, 12.401], [1.545, 4.282, 11.712], [6.619, 6.899, 5.603], [8.784, 2.107, 10.447], [10.232, 0.355, 7.637], [6.105, 4.566, 9.666], [3.594, 10.123, 8.026], [2.75, 7.057, 5.766], [3.344, 7.724, 15.433], [8.468, 3.688, 10.467], [9.719, 10.146, 13.878], [6.418, 1.572, 5.026], [9.166, 7.465, 5.171], [8.962, 1.309, 11.86], [3.431, 10.082, 6.42], [10.021, 4.987, 5.661], [7.791, 7.989, 5.886], [2.642, 0.963, 6.056], [6.151, 4.342, 5.052], [6.517, 0.387, 7.37], [4.16, 8.703, 11.932], [9.753, 5.528, 12.554], [2.88, 9.79, 9.458], [6.53, 0.963, 14.327], [9.66, 3.036, 7.581], [7.627, 4.977, 9.936], [9.029, 7.041, 8.333], [10.364, 6.546, 5.801], [6.956, 3.012, 5.595], [6.589, 1.735, 8.256], [8.534, 3.008, 5.199], [9.867, 3.431, 6.006], [10.325, 1.987, 9.864], [6.841, 8.51, 13.196], [7.341, 9.453, 5.333], [5.943, 7.538, 22.968], [8.336, 9.287, 20.961], [3.136, 0.537, 22.915], [5.356, 7.64, 17.569], [5.614, 2.288, 21.157], [9.752, 0.534, 21.446], [5.943, 0.538, 22.968], [3.086, 9.288, 20.958], [0.138, 7.32, 17.391], [6.772, 6.173, 16.835], [4.197, 5.91, 17.374], [2.837, 2.311, 18.843], [0.187, 4.002, 17.814], [7.087, 9.287, 22.545], [9.463, 7.623, 19.057], [7.946, 2.384, 18.849], [4.501, 7.538, 21.441], [6.867, 7.556, 19.005], [2.708, 9.241, 18.907], [6.248, 2.117, 13.273], [3.823, 10.06, 12.698], [5.614, 5.787, 21.156], [3.085, 2.289, 20.959], [0.694, 0.534, 22.971], [3.085, 5.791, 20.959], [4.148, 3.969, 19.175], [8.384, 4.038, 22.92], [8.017, 5.841, 18.823], [1.839, 5.785, 22.546], [5.943, 4.039, 22.97], [0.364, 9.286, 21.158], [1.276, 9.232, 17.099], [7.088, 5.787, 22.546], [1.839, 2.285, 22.546], [6.841, 8.107, 14.826], [7.088, 2.286, 22.546], [0.693, 4.036, 22.974], [3.134, 4.037, 22.914], [4.235, 0.586, 19.254], [4.21, 7.631, 19.272], [8.335, 2.288, 20.962], [8.48, 9.576, 15.236], [1.353, 2.358, 17.332], [3.135, 7.538, 22.917], [9.751, 7.535, 21.446], [4.502, 4.038, 21.442], [3.951, 9.374, 17.268], [6.917, 4.204, 18.836], [9.411, 4.049, 19.384], [2.8, 5.751, 18.838], [0.363, 5.785, 21.159], [6.526, 2.284, 17.333], [9.226, 7.629, 15.844], [9.353, 5.563, 17.336], [0.363, 2.286, 21.161], [5.461, 0.561, 17.557], [4.62, 3.492, 14.926], [1.348, 5.676, 17.276], [0.695, 7.535, 22.971], [1.84, 9.284, 22.545], [9.751, 4.035, 21.447], [1.036, 0.948, 12.596], [8.384, 7.538, 22.921], [8.384, 0.536, 22.919], [6.938, 0.558, 19.071], [8.024, 9.359, 18.815], [4.503, 0.539, 21.443], [0.179, 0.674, 17.706], [5.614, 9.288, 21.155], [9.389, 2.339, 17.451], [8.335, 5.789, 20.961], [6.572, 9.323, 17.244], [1.813, 9.059, 14.14], [2.011, 2.518, 11.001], [0.913, 5.856, 12.338], [3.756, 1.866, 15.283], [10.253, 9.546, 11.321], [4.732, 2.935, 13.108], [1.662, 7.512, 18.967], [7.778, 6.636, 15.421], [5.223, 0.742, 15.328], [5.395, 4.096, 16.985], [2.629, 9.322, 15.848], [7.617, 5.628, 14.026], [2.437, 0.271, 13.517], [1.64, 4.041, 19.215], [2.56, 0.536, 15.358], [9.201, 9.837, 17.148], [3.955, 2.121, 17.115], [7.003, 10.106, 13.47], [3.274, 1.991, 13.475], [1.675, 0.5, 19.064], [7.747, 0.936, 15.392]]}, "structure_after_r2SCAN": {"cell_angstrom": [10.5, 10.5, 28.0], "elements": "Si Si O O Si O Si O O O O O Si O O O Si O O O O Si O O Si O O O O O Si O O O O O O Si O O Si O O O Si O O O O O O Si O Si O O O Si O Si Si O Si Si Si Si Si O Si O Si O O O O Hf O Hf O O Hf O O Hf Hf Hf O Hf Hf O Hf O O O O O O O O Hf Hf O O O Hf Hf O Hf O O O O O Hf O O Hf Hf O O O Hf O O O O O Hf O O O Hf Hf O O O O Hf Hf Hf O O O O O Ce Al Al O Al O Al O Ce Al O Al O O O O O O O O", "tags": "111011001010100101001111001110011000111011100111001000000111101000000110222122221111121121111222212122212212221121122211112111211122212211212121111111111111111111111", "positions_angstrom": [[8.306, 6.298, 12.61], [2.582, 7.63, 13.885], [9.556, 7.66, 9.709], [8.092, 8.083, 7.494], [-0.004, 1.76, 8.193], [8.184, 7.986, 12.711], [3.524, 4.917, 7.519], [3.116, 3.634, 6.574], [1.355, 9.135, 9.36], [4.098, 6.416, 5.027], [4.349, 3.476, 11.258], [0.769, 2.7, 5.598], [0.321, 8.414, 10.403], [2.774, 8.664, 5.997], [2.64, 6.227, 7.16], [7.699, 1.506, 9.417], [5.498, 5.743, 5.659], [7.57, 6.025, 11.192], [1.29, 6.825, 5.071], [4.812, 10.078, 5.591], [3.756, 8.804, 10.242], [4.878, 3.638, 9.739], [1.675, 6.33, 13.886], [2.718, 0.773, 10.213], [6.309, 0.128, 5.785], [5.06, 5.32, 7.166], [5.755, 8.365, 11.804], [3.599, 7.474, 12.644], [3.548, 4.338, 9.052], [6.863, 2.955, 7.228], [2.055, 2.389, 6.554], [5.221, 2.206, 9.052], [8.969, 0.933, 18.986], [10.346, 6.828, 7.412], [1.585, 2.335, 8.112], [8.13, 5.674, 8.506], [1.105, 7.354, 11.303], [10.025, 0.311, 12.304], [1.481, 4.392, 11.624], [6.619, 6.899, 5.603], [8.763, 2.172, 10.42], [10.227, 0.362, 7.611], [6.117, 4.605, 9.662], [3.594, 10.123, 8.026], [2.75, 7.057, 5.766], [3.382, 8.028, 15.313], [8.479, 3.751, 10.48], [9.684, 10.351, 13.829], [6.418, 1.572, 5.026], [9.166, 7.465, 5.171], [8.886, 1.401, 11.84], [3.431, 10.082, 6.42], [10.021, 4.987, 5.661], [7.791, 7.989, 5.886], [2.642, 0.963, 6.056], [6.151, 4.342, 5.052], [6.517, 0.387, 7.37], [4.168, 8.727, 11.779], [9.766, 5.737, 12.648], [2.813, 9.846, 9.419], [6.334, 1.112, 14.173], [9.66, 3.036, 7.581], [7.633, 5.027, 9.93], [9.029, 7.041, 8.333], [10.364, 6.546, 5.801], [6.956, 3.012, 5.595], [6.589, 1.735, 8.256], [8.534, 3.008, 5.199], [9.867, 3.431, 6.006], [10.298, 2.004, 9.841], [6.716, 8.602, 13.021], [7.341, 9.453, 5.333], [5.395, 7.904, 22.62], [7.788, 9.653, 20.612], [2.588, 0.903, 22.567], [4.773, 7.94, 17.082], [5.066, 2.654, 20.808], [9.204, 0.9, 21.098], [5.395, 0.904, 22.62], [2.538, 9.654, 20.61], [-0.323, 7.804, 17.178], [6.215, 6.437, 16.561], [3.631, 6.168, 17.077], [2.308, 2.654, 18.473], [-0.355, 4.365, 17.4], [6.539, 9.653, 22.197], [8.923, 7.881, 18.802], [7.449, 2.702, 18.513], [3.953, 7.903, 21.093], [6.345, 7.861, 18.684], [2.232, 9.608, 18.572], [6.157, 2.298, 13.137], [3.844, 10.077, 12.57], [5.066, 6.153, 20.808], [2.537, 2.654, 20.61], [0.146, 0.9, 22.623], [2.537, 6.156, 20.611], [3.609, 4.291, 18.859], [7.836, 4.404, 22.572], [7.443, 6.157, 18.493], [1.291, 6.15, 22.198], [5.395, 4.404, 22.621], [-0.184, 9.652, 20.81], [0.929, 9.468, 16.73], [6.54, 6.152, 22.198], [1.29, 2.651, 22.198], [6.606, 8.194, 14.628], [6.54, 2.652, 22.198], [0.145, 4.401, 22.626], [2.586, 4.403, 22.566], [3.701, 0.947, 18.95], [3.696, 7.993, 18.879], [7.787, 2.654, 20.613], [8.27, 9.682, 14.936], [0.836, 2.716, 16.951], [2.587, 7.904, 22.569], [9.203, 7.901, 21.098], [3.954, 4.404, 21.094], [3.501, 9.797, 16.982], [6.375, 4.5, 18.575], [8.912, 4.438, 19.006], [2.241, 6.101, 18.516], [-0.185, 6.151, 20.811], [6.07, 2.596, 17.008], [9.007, 7.837, 15.511], [8.65, 5.832, 16.854], [-0.185, 2.652, 20.813], [5.009, 0.866, 17.272], [4.31, 3.714, 14.63], [0.751, 6.104, 17.001], [0.147, 7.901, 22.623], [1.292, 9.65, 22.197], [9.203, 4.401, 21.099], [0.98, 1.029, 12.364], [7.836, 7.904, 22.572], [7.836, 0.902, 22.57], [6.44, 0.866, 18.766], [7.462, 9.614, 18.501], [3.955, 0.905, 21.095], [-0.373, 1.046, 17.355], [5.065, 9.654, 20.807], [8.876, 2.688, 17.094], [7.787, 6.155, 20.613], [6.069, 9.608, 16.954], [1.773, 9.088, 13.873], [1.98, 2.65, 10.81], [0.926, 5.948, 12.316], [3.444, 2.092, 14.962], [10.11, 9.59, 11.284], [4.634, 3.097, 12.928], [1.15, 7.897, 18.749], [7.594, 6.682, 15.371], [4.946, 0.983, 15.083], [4.895, 4.405, 16.72], [2.328, 9.579, 15.55], [7.506, 5.745, 13.921], [2.408, 0.367, 13.188], [1.1, 4.381, 18.818], [2.279, 0.744, 14.989], [8.864, 9.909, 16.957], [3.482, 2.414, 16.781], [6.828, 10.23, 13.317], [3.19, 2.079, 13.13], [1.132, 0.849, 18.668], [7.513, 1.028, 15.272]]}, "run_times": ["melt and quench of 2 cells with the learned potential PET-MAD, 64 runs (165 atoms): 2,062 to 5,563 s each on 4 vCPUs (AMD EPYC, Intel Xeon).", "r²SCAN relaxation, 128 runs (165 atoms): 349 to 7,947 s each on 16 vCPUs (AMD EPYC, Intel Xeon).", "HSE06 single point, 4 runs (165 atoms): 695 to 924 s each on 16 vCPUs (AMD EPYC)."]}